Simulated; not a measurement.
{"formula": "C20H40CuN6O8", "space_group": "P-1", "property": "Bader charges", "method": {"name": "r²SCAN+rVV10, with Bader's analysis of the density", "program": "our DFT code", "known_error": "In our tests on over 100 crystals, our DFT code's and VASP's mean charges of an element differed by 0.01 e in the median, and by about 0.3 e at most, in perchlorates, where our DFT code's match a calculation with all the electrons."}, "notes": ["Sites are numbered by element in the order of the structure's list, and are given only where an element's atoms differ by 0.05 e or more.", "A Bader charge is not an oxidation state: in a salt it's usually smaller, and in an alloy it also counts how the atoms share the space.", "Our own script averages the atoms' charges, and gives any maximum of the density on a bond between two like atoms of a non-metal or metalloid to those atoms.", "The remaining notes are on the crystal's structure and ground state.", "r²SCAN binds monovalent Cu in oxides too weakly against divalent Cu and the metal, by about 0.1 eV for each Cu atom in our test against measurement. So it makes Cu₂O unstable against CuO and Cu, though the real one is stable.", "Without a U, the gap in r²SCAN+rVV10 of a compound with moments on an open d shell can be several times too narrow.", "r²SCAN+rVV10 can choose the wrong magnetic order, or give one to a crystal that really has none."], "caution": "The crystal's structure or ground state is in some doubt; see the notes after the results.", "structure": {"cell": {"a": 6.025, "b": 8.441, "c": 13.17, "alpha": 73.23, "beta": 83.9, "gamma": 70.43}, "sites": [["N", "2i", 0.0393, 0.2339, 0.9839], ["N", "2i", 0.3339, 0.8596, 0.0503], ["N", "2i", 0.4836, 0.3056, 0.6253], ["H", "2i", -0.0552, 0.8569, 0.4345], ["H", "2i", 0.0684, 0.9147, 0.8006], ["H", "2i", 0.0982, 0.5383, 0.7651], ["H", "2i", 0.129, 0.2286, 0.047], ["H", "2i", 0.1259, 0.2718, 0.9143], ["H", "2i", 0.1181, 0.8016, 0.6124], ["H", "2i", 0.1936, 0.503, 0.0526], ["H", "2i", 0.2019, 0.3878, 0.5258], ["H", "2i", 0.2719, 0.3803, 0.7234], ["H", "2i", 0.2094, 0.7846, 0.2879], ["H", "2i", 0.2817, 0.9725, 0.815], ["H", "2i", 0.2741, 0.6534, 0.942], ["H", "2i", 0.2569, 0.6627, 0.1721], ["H", "2i", 0.2387, 0.4164, 0.3348], ["H", "2i", 0.2876, 0.0977, 0.401], ["H", "2i", 0.3808, 0.9073, 0.1047], ["H", "2i", 0.4457, 0.8694, 0.9866], ["H", "2i", 0.4296, 0.9525, 0.6587], ["H", "2i", 0.5222, 0.5873, 0.103], ["H", "2i", 0.4789, 0.6332, 0.7252], ["Cu", "1a", 0, 0, 0], ["C", "2i", 0.1331, 0.8026, 0.4475], ["C", "2i", 0.1982, 0.6373, 0.0221], ["C", "2i", 0.2293, 0.7739, 0.5449], ["C", "2i", 0.2833, 0.1647, 0.2316], ["C", "2i", 0.2826, 0.7616, 0.3645], ["C", "2i", 0.3413, 0.6761, 0.0941], ["C", "2i", 0.3926, 0.3315, 0.5315], ["C", "2i", 0.3953, 0.1448, 0.3346], ["C", "2i", 0.414, 0.3188, 0.3414], ["C", "2i", 0.4732, 0.7063, 0.5565], ["O", "2i", 0.0639, 0.2385, 0.2216], ["O", "2i", 0.1089, 0.011, 0.812], ["O", "2i", 0.1518, 0.4121, 0.7775], ["O", "2i", 0.4162, 0.1079, 0.1599]], "relaxed_in": "r²SCAN+rVV10", "starting_structure": "a measured one from the Crystallography Open Database"}, "values": {"mean_charges_e": {"N": -1.2, "H": 0.24, "Cu": 1.09, "C": 0.34, "O": -1.28}, "charges_of_unlike_sites_e": {"N1": -1.16, "N2": -1.14, "N3": -1.32, "H1": 0.06, "H2": 0.61, "H3": 0.61, "H4": 0.44, "H5": 0.47, "H6": 0.1, "H7": 0.03, "H8": 0.05, "H9": 0.62, "H10": 0.1, "H11": 0.62, "H12": 0.03, "H13": 0.05, "H14": 0.04, "H15": 0.02, "H16": 0.44, "H17": 0.44, "H18": 0.03, "H19": 0.03, "H20": 0.02, "C1": -0.05, "C2": 0.34, "C3": -0.06, "C4": 1.71, "C5": 0.54, "C6": 0.33, "C7": 0.54, "C8": 0.0, "C9": 0.03, "C10": -0.01}, "mean_basin_volumes_Å3": {"N": 13.3, "H": 4.8, "Cu": 10.1, "C": 8.8, "O": 18.0}}, "ground_state": {"method": "r²SCAN+rVV10", "program": "our DFT code", "energy_above_hull_meV_per_atom": 113, "magnetic_order": "ferromagnetic", "kind_of_order_is_decided_in_this_method": false}, "notes_on_the_results": {"notes": ["The remaining notes are on the crystal's structure and ground state.", "Its volume ends 8% smaller than in the measured structure from which it began. The calculation leaves out thermal and zero-point expansion.", "The magnetic order is undecided, since the lowest states are too close to rank with confidence.", "The gap depends on the order: in r²SCAN+rVV10 and on the same k-points, another state, with opposed spins and no net moment, has a gap that is 0.09 eV wider."]}, "run_times": {"this_property": ["Our DFT code, r²SCAN+rVV10 single point with Bader charges (75 atoms, 90 k-points, spin-polarised): 2.5 min on 16 vCPUs (AMD EPYC)."]}}